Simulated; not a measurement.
{"material": "amorphous SiO₂/largely crystalline HfO₂ with an oxide layer of 50% Ca and 50% Pr", "family": "dipole layers between amorphous silica and largely crystalline hafnia", "design": {"dopant": "Pr", "codopant": "Ca", "share": 50}, "added_cations_1e14_per_cm2": {"Ca": 3.63, "Pr": 3.63}, "method": "Learned potentials made this structure. NEP89 quenched the two films, and PET-MAD relaxed them, and then, with every mass set to 25 u, melted the middle of the stack at 5000 K, held it at 3200 K for 4.5 ps, cooled it to 1400 K in 9 ps and then to 100 K, and relaxed it. r²SCAN in our DFT code at 500 eV (PAW, Γ point, dipole correction) then relaxed it for up to 12 steps, towards 0.12 eV/Å. Atoms tagged 0 stayed where the potentials put them, and those tagged 2 moved as one body. The undoped stacks' and crystalline oxides' values were calculated beforehand in our DFT code, with the same PAW files. A threshold shift is the vacuum step of a blank, which is the same stack with a layer of HfO₂, less this stack's. The learned potential is poor for open 4f shells, so it melted La in place of Pr, and only the DFT relaxation tells the two apart. There Pr is trivalent, with its 4f electrons held in the core, so their levels are left out of the gap.", "check_against_measurements": "This method missed its check: for six elements, differences between mean shifts were 0.32 V off, where 0.25 was allowed and predicting no change gives 0.44. That supports a large change's direction, and not its size. The other quantities are unchecked. No measured shift was compared for Ca. No measured shift was compared for Pr.", "limits": "There is no silicon channel, gate metal or fixed charge, and the layer was put at the interface by hand. The potentials have no explicit long-range electrostatics. PET-MAD's energies favour large dipoles more than r²SCAN's do, so it probably exaggerates differences between layers. The slab's free faces can set its gap. The melt's height is fixed by an assumed volume for each oxide, which the added thickness mostly repeats.", "note": "This is one small glass. Its step scatters from glass to glass by 0.6 to 1.2 V, depending on the layer, so only the mean of many is a prediction. A state's shares are as our DFT code divides it among the atoms, and another division would give other shares.", "caution": "Some of these results are doubtful; see the notes after them.", "zero_of_the_shifts": "The blank only adds HfO₂ to HfO₂, which should shift nothing, yet its vacuum step lies 0.26 ± 0.05 V from that of the stack with no layer, for an unknown cause. So the zero of these shifts is unsure by about that much, and those from the blank were mostly more negative than the measured ones.", "threshold_shift_of_all_cells_V": {"mean": -0.807, "standard_error": 0.086, "cells": 125, "mean_from_the_stack_with_no_layer": -0.549}, "r2SCAN": {"vacuum_step_hafnia_less_silica_eV": -0.172, "slab_gap_eV": 3.787, "highest_filled_state_shares": {"Si": 0.0, "O": 0.96, "Hf": 0.04, "Ca": 0.0, "Pr": 0.0}, "lowest_empty_state_shares": {"Si": 0.05, "O": 0.6, "Hf": 0.14, "Ca": 0.05, "Pr": 0.15}, "threshold_shift_V": -1.233, "largest_force_left_eV_per_angstrom": 0.111, "dopants": {"Ca": {"effective_coordination_number": 4.95, "oxygen_bond_angstrom": 2.312, "share_of_its_oxygens_on_Si": 0.33, "share_of_its_oxygens_on_Hf": 0.67}, "Pr": {"effective_coordination_number": 4.94, "oxygen_bond_angstrom": 2.38, "share_of_its_oxygens_on_Si": 0.42, "share_of_its_oxygens_on_Hf": 0.74}}, "Si_O_Si_bridges": 43, "oxygens_on_one_Si": 10, "O_O_bonds": 0}, "structure_from_the_learned_potentials": {"cell_angstrom": [10.5, 10.5, 29.0], "elements": "Si O Si O O Si Si O Si O O O O Si O Si O O O O Si O Si O O Si Si Si O O O O Si O O Si O O O Si O O O Si O Si O O O O O O O Si Si O O O O O O O Si Si Si O Si O O Si O O O Hf O O O Hf Hf O Hf O O O O O O O O O O Hf O O O Hf O O O Hf O O O O O Hf O O O Hf O Hf O Hf Hf O Hf O O O O O Hf Hf O Hf Hf O O O Hf O Hf Hf O O Hf O O O Hf O Hf Hf Ca O O Ca O Pr O Pr Pr O O Ca O O O O Pr Ca", "tags": "000011000110111111111010000111101010110101001101010011001110000000001100122111212212122122211111112122112221221221221211122211112212211221222111111111111111111111", "positions_angstrom": [[4.75, 7.036, 8.63], [2.42, 5.132, 5.884], [0.911, 1.338, 6.149], [9.968, 1.146, 5.38], [7.79, 9.044, 10.501], [7.457, 5.776, 9.286], [4.015, 5.354, 6.261], [6.361, 6.863, 8.84], [9.177, 10.267, 5.813], [10.303, 8.452, 9.794], [6.101, 5.826, 16.134], [8.077, 5.046, 7.982], [2.67, 7.119, 11.999], [4.436, 0.392, 11.176], [6.799, 4.678, 10.308], [9.028, 8.006, 10.681], [0.261, 3.715, 10.108], [9.441, 7.953, 12.261], [4.579, 0.86, 9.583], [2.308, 8.307, 9.504], [1.135, 4.715, 9.264], [4.184, 5.686, 7.87], [3.226, 8.075, 10.818], [8.884, 2.545, 8.094], [4.571, 6.675, 5.473], [6.017, 2.934, 6.236], [1.333, 4.062, 6.477], [7.335, 0.011, 10.99], [2.356, 5.122, 10.285], [3.427, 4.329, 12.22], [3.583, 9.52, 11.356], [9.097, 10.41, 7.453], [4.693, 4.193, 13.213], [2.568, 8.235, 5.492], [3.667, 1.448, 12.074], [8.727, 3.839, 7.121], [0.273, 1.944, 12.283], [7.112, 1.007, 9.694], [7.56, 3.459, 6.032], [8.879, 7.988, 13.796], [10.188, 4.301, 6.484], [7.655, 5.062, 12.917], [1.618, 2.688, 5.643], [0.97, 7.788, 8.845], [0.658, 6.19, 8.811], [9.461, 1.772, 11.359], [4.386, 8.223, 7.569], [8.495, 0.578, 11.981], [6.209, 0.022, 7.488], [9.859, 1.045, 9.941], [0.701, 8.116, 7.31], [10.209, 9.089, 5.292], [1.161, 5.232, 12.855], [2.359, 5.521, 11.861], [6.171, 10.5, 5.858], [0.667, 1.459, 7.748], [8.568, 6.544, 10.183], [5.857, 3.356, 12.4], [4.436, 7.254, 10.182], [5.818, 1.536, 5.397], [7.659, 10.104, 5.282], [1.819, 3.884, 7.999], [4.148, 8.184, 5.947], [5.887, 1.155, 8.598], [1.2, 8.951, 6.006], [4.926, 4.071, 5.844], [9.696, 1.158, 8.338], [5.078, 9.391, 5.357], [8.979, 6.537, 14.604], [7.182, 4.036, 11.735], [1.77, 10.483, 6.018], [5.759, 2.565, 7.807], [4.542, 9.152, 18.224], [4.288, 2.518, 23.293], [0.288, 9.521, 21.705], [9.897, 2.766, 18.473], [7.685, 4.319, 19.871], [3.15, 9.588, 19.654], [6.954, 7.768, 22.19], [2.472, 0.06, 14.899], [4.29, 6.016, 23.292], [3.145, 0.768, 23.715], [7.098, 9.536, 17.939], [5.587, 7.766, 23.663], [9.576, 0.764, 19.899], [0.29, 6.02, 21.705], [5.538, 9.52, 21.707], [9.05, 2.224, 14.555], [0.335, 4.267, 23.66], [8.064, 2.518, 21.902], [8.066, 6.018, 21.9], [3.417, 5.843, 19.65], [10.329, 6.196, 18.727], [9.935, 9.311, 18.346], [1.998, 2.3, 18.142], [6.793, 6.3, 14.362], [10.378, 0.997, 16.547], [7.063, 0.782, 19.975], [8.394, 4.268, 23.713], [8.602, 6.139, 19.565], [5.535, 2.519, 21.706], [3.146, 7.769, 23.714], [5.077, 5.763, 13.488], [5.162, 6.553, 18.752], [0.285, 2.517, 21.702], [9.54, 2.517, 23.289], [3.144, 4.268, 23.718], [5.916, 0.036, 11.772], [5.586, 4.267, 23.662], [9.542, 9.517, 23.293], [1.883, 0.674, 20.133], [9.539, 6.017, 23.29], [0.338, 0.769, 23.662], [5.647, 0.704, 18.075], [1.703, 4.268, 22.189], [2.816, 9.519, 21.903], [6.03, 7.733, 17.512], [5.538, 6.017, 21.705], [10.027, 4.235, 16.112], [2.521, 7.721, 20.07], [2.03, 4.294, 20.089], [8.396, 0.77, 23.717], [4.29, 9.518, 23.292], [6.953, 0.768, 22.191], [4.78, 2.509, 17.971], [8.368, 9.631, 19.515], [9.109, 2.524, 16.509], [4.88, 0.301, 16.259], [2.813, 2.519, 21.904], [2.817, 6.017, 21.903], [3.424, 2.573, 19.534], [5.586, 0.77, 23.664], [1.702, 0.767, 22.188], [3.28, 9.402, 16.342], [7.732, 7.831, 20.176], [8.065, 9.518, 21.909], [1.705, 7.768, 22.189], [4.383, 0.732, 19.695], [8.396, 7.765, 23.716], [0.337, 7.769, 23.661], [6.952, 4.268, 22.189], [7.451, 2.196, 17.742], [0.623, 0.839, 18.491], [8.355, 2.363, 19.656], [4.269, 1.327, 14.392], [8.484, 3.081, 11.543], [9.69, 9.011, 14.714], [5.954, 4.382, 18.11], [7.877, 6.742, 17.817], [9.828, 4.306, 13.735], [2.005, 7.782, 15.986], [10.28, 7.62, 16.868], [3.474, 6.003, 15.661], [4.257, 3.555, 14.603], [4.734, 7.951, 15.899], [2.061, 2.604, 11.018], [2.856, 5.484, 17.738], [4.55, 4.219, 19.857], [2.07, 9.89, 17.925], [7.248, 8.148, 13.815], [0.274, 0.47, 14.306], [0.946, 4.319, 18.086]]}, "structure_after_r2SCAN": {"cell_angstrom": [10.5, 10.5, 29.0], "elements": "Si O Si O O Si Si O Si O O O O Si O Si O O O O Si O Si O O Si Si Si O O O O Si O O Si O O O Si O O O Si O Si O O O O O O O Si Si O O O O O O O Si Si Si O Si O O Si O O O Hf O O O Hf Hf O Hf O O O O O O O O O O Hf O O O Hf O O O Hf O O O O O Hf O O O Hf O Hf O Hf Hf O Hf O O O O O Hf Hf O Hf Hf O O O Hf O Hf Hf O O Hf O O O Hf O Hf Hf Ca O O Ca O Pr O Pr Pr O O Ca O O O O Pr Ca", "tags": "000011000110111111111010000111101010110101001101010011001110000000001100122111212212122122211111112122112221221221221211122211112212211221222111111111111111111111", "positions_angstrom": [[4.75, 7.036, 8.63], [2.42, 5.132, 5.884], [0.911, 1.338, 6.149], [9.968, 1.146, 5.38], [7.848, 9.063, 10.578], [7.5, 5.806, 9.291], [4.015, 5.354, 6.261], [6.361, 6.863, 8.84], [9.177, 10.267, 5.813], [10.313, 8.54, 9.701], [6.81, 5.623, 16.052], [8.077, 5.046, 7.982], [2.641, 7.117, 11.942], [4.446, 0.412, 11.178], [6.988, 4.689, 10.374], [9.111, 8.053, 10.654], [0.357, 3.721, 10.14], [9.745, 7.93, 12.147], [4.58, 0.847, 9.575], [2.314, 8.327, 9.478], [1.2, 4.718, 9.274], [4.184, 5.686, 7.87], [3.211, 8.124, 10.802], [8.884, 2.545, 8.094], [4.571, 6.675, 5.473], [6.017, 2.934, 6.236], [1.333, 4.062, 6.477], [7.355, 0.036, 11.003], [2.503, 5.103, 10.184], [4.05, 4.606, 11.885], [3.521, 9.577, 11.363], [9.097, 10.41, 7.453], [5.04, 4.313, 13.116], [2.568, 8.235, 5.492], [3.787, 1.525, 12.096], [8.727, 3.839, 7.121], [0.493, 1.681, 12.165], [7.106, 1.004, 9.691], [7.56, 3.459, 6.032], [9.394, 8.061, 13.743], [10.188, 4.301, 6.484], [8.019, 5.212, 12.877], [1.618, 2.688, 5.643], [0.97, 7.788, 8.845], [0.687, 6.193, 8.856], [9.583, 1.701, 11.391], [4.386, 8.223, 7.569], [8.464, 0.658, 12.003], [6.209, 0.022, 7.488], [9.823, 1.003, 9.927], [0.701, 8.116, 7.31], [10.209, 9.089, 5.292], [1.662, 4.748, 12.699], [2.694, 5.491, 11.743], [6.171, 10.5, 5.858], [0.667, 1.459, 7.748], [8.626, 6.617, 10.113], [6.251, 3.372, 12.53], [4.447, 7.326, 10.176], [5.818, 1.536, 5.397], [7.659, 10.104, 5.282], [1.819, 3.884, 7.999], [4.148, 8.184, 5.947], [5.887, 1.155, 8.598], [1.2, 8.951, 6.006], [4.926, 4.071, 5.844], [9.696, 1.158, 8.338], [5.078, 9.391, 5.357], [9.469, 6.61, 14.552], [7.515, 4.109, 11.787], [1.77, 10.483, 6.018], [5.759, 2.565, 7.807], [5.294, 8.987, 18.02], [5.056, 2.379, 23.138], [1.055, 9.383, 21.55], [10.682, 2.675, 18.354], [8.487, 4.194, 19.728], [3.92, 9.456, 19.475], [7.721, 7.629, 22.036], [3.216, -0.065, 14.77], [5.058, 5.878, 23.137], [3.912, 0.63, 23.56], [7.853, 9.415, 17.789], [6.354, 7.628, 23.508], [10.378, 0.623, 19.713], [1.057, 5.881, 21.55], [6.306, 9.382, 21.552], [9.64, 2.262, 14.479], [1.102, 4.129, 23.505], [8.831, 2.379, 21.747], [8.834, 5.88, 21.745], [4.256, 5.707, 19.612], [11.103, 6.11, 18.589], [10.677, 9.206, 18.095], [2.787, 2.199, 17.982], [7.171, 6.509, 14.354], [11.176, 1.008, 16.363], [7.859, 0.648, 19.819], [9.162, 4.13, 23.558], [9.388, 6.02, 19.437], [6.303, 2.381, 21.551], [3.914, 7.63, 23.559], [5.493, 5.832, 13.513], [5.961, 6.428, 18.666], [1.052, 2.378, 21.547], [10.307, 2.378, 23.135], [3.911, 4.13, 23.563], [5.917, -0.008, 11.76], [6.353, 4.128, 23.508], [10.31, 9.379, 23.138], [2.659, 0.538, 19.964], [10.306, 5.878, 23.135], [1.105, 0.631, 23.507], [6.422, 0.604, 17.896], [2.47, 4.13, 22.034], [3.584, 9.38, 21.748], [6.816, 7.608, 17.428], [6.306, 5.879, 21.55], [10.721, 4.264, 16.004], [3.322, 7.594, 19.927], [2.838, 4.139, 19.972], [9.164, 0.632, 23.562], [5.058, 9.38, 23.137], [7.72, 0.63, 22.037], [5.553, 2.398, 17.796], [9.158, 9.509, 19.34], [9.869, 2.503, 16.408], [5.608, 0.216, 16.085], [3.581, 2.38, 21.749], [3.584, 5.879, 21.748], [4.208, 2.442, 19.384], [6.354, 0.631, 23.509], [2.47, 0.629, 22.033], [4.065, 9.267, 16.155], [8.497, 7.713, 20.008], [8.832, 9.38, 21.754], [2.472, 7.63, 22.034], [5.17, 0.59, 19.502], [9.163, 7.627, 23.562], [1.104, 7.631, 23.506], [7.72, 4.13, 22.034], [8.225, 2.092, 17.622], [1.42, 0.732, 18.311], [9.155, 2.226, 19.54], [4.872, 1.397, 14.326], [8.794, 3.13, 11.626], [10.441, 8.991, 14.519], [6.764, 4.244, 18.006], [8.662, 6.614, 17.676], [10.16, 4.389, 13.714], [2.77, 7.635, 15.866], [10.968, 7.451, 16.68], [4.196, 5.835, 15.703], [4.381, 3.654, 14.411], [5.635, 7.788, 15.672], [2.178, 2.764, 11.158], [3.632, 5.337, 17.751], [5.368, 4.058, 19.734], [2.869, 9.8, 17.732], [7.808, 8.36, 13.883], [1.03, 0.442, 14.181], [1.72, 4.226, 18.018]]}, "notes_on_the_results": {"known_limit": "Where our DFT code holds a lanthanide's 4f shell in the core, it uses pslibrary's PAW files with an added f projector. That projector was set by agreement with VASP, so a repeat in VASP isn't wholly independent. "}, "run_times": ["melt and quench of 2 cells with the learned potential PET-MAD, 64 runs (162 atoms): 2,072 to 5,404 s each on 4 vCPUs (AMD EPYC, Intel Xeon).", "r²SCAN relaxation in our DFT code, 126 runs (162 atoms): 146 to 1,388 s each on 16 vCPUs (AMD EPYC, Intel Xeon).", "HSE06 single point in our DFT code, 4 runs (162 atoms): 453 to 1,267 s each on 16 vCPUs (AMD EPYC, Intel Xeon)."]}